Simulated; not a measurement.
{"formula": "Zr6NiTe2", "space_group": "P-62m", "property": "plasma frequency and Fermi velocity", "method": {"name": "r²SCAN", "program": "The DFT code and BoltzTraP2 26.3.1", "known_error": "In our tests on 28 metals, its plasma frequencies missed the measured ones by 13% in the median and were mostly too high, most of all in the magnets Fe and FeSn, at 1.7 and 2.6 times the measured."}, "notes": ["BoltzTraP2 interpolated the bands from 120 irreducible k-points. The sums over the Fermi surface are at 300 K, without spin–orbit coupling. The plasma frequency is Drude's, unscreened. All electrons are taken to have one mean free path λ, which isn't calculated. Correlations that make electrons heavier are left out."], "caution": "Some of these results are doubtful; see the notes after them.", "structure": {"cell": {"a": 7.709, "c": 3.717}, "sites": [["Zr", "3f", 0.407, 0, 0], ["Zr", "3g", 0.7621, 0, 0.5], ["Ni", "1a", 0, 0, 0], ["Te", "2d", "1/3", "2/3", 0.5]], "relaxed_in": "r²SCAN", "starting_structure": "a calculated one from the Materials Project"}, "values": {"plasma_frequency_eV": 2.84, "rms_fermi_velocity_1e5_m_per_s": 3.68, "resistivity_times_mean_free_path_1e-16_ohm_m2": 23.4, "lowest_plasma_frequency_eV": 1.0, "highest_plasma_frequency_eV": 4.7, "resistivity_times_mean_free_path_along_best_axis_1e-16_ohm_m2": 8.57, "resistivity_times_mean_free_path_along_worst_axis_1e-16_ohm_m2": 173}, "ground_state": {"method": "r²SCAN", "program": "dft", "energy_above_hull_meV_per_atom": 0, "magnetic_order": "none"}, "notes_on_the_results": {"notes": ["The plasma frequency is 1.00 eV in the ab plane and 4.70 along c, with a root mean square of 2.84. On their own k-mesh, these sums have 0.48 states per eV and atom at the Fermi level.", "The resistivity times λ is 173 × 10⁻¹⁶ Ω m² in the ab plane and 8.57 along c, with a harmonic mean of 23.4.", "Its free electrons move almost only along one direction. Such a metal often opens a gap by a Peierls distortion, which needs a larger cell or less symmetry than the relaxation allows."]}, "run_times": {"this_property": ["r²SCAN single point with band energies (9 atoms, 275 k-points, bands at 49 k-points): 23 s on 4 vCPUs (AMD EPYC).", "r²SCAN single point with band energies, 2 runs (9 atoms, 275 k-points): 17 s (bands at 120 k-points) and 21 s (bands at 320 k-points) on 16 vCPUs (AMD EPYC).", "BoltzTraP2, band interpolation and Boltzmann transport, 2 runs (9 atoms, 9 bands): 3 s (49 irreducible k-points) and 3 s (120 irreducible k-points) on 4 vCPUs (AMD EPYC).", "Together these used 12 vCPU-minutes."]}}